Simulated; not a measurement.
{"formula": "SrNiTi(PO4)3", "space_group": "R3", "property": "orbital make-up of the electronic states", "method": {"name": "r²SCAN+U (U = 2.4 eV on Ni and 1.4 eV on Ti), with Löwdin's projections of the states", "program": "our DFT code", "known_error": "In our tests on eleven compounds of Cr to Ni, VASP's U, which acts on other orbitals than our DFT code's, gave the d states 1 to 9 points more of the valence edge, in one made the lowest empty state another band's, and moved the d states' centre up by up to 0.4 eV and the anion's p down by up to 0.6 in the five where those were compared, while another choice of orbitals often changes a share by 10 to 60% of itself."}, "notes": ["Our DFT code projects the states on free atoms' orbitals, made orthogonal by Löwdin's method, and our own script averages over energy, so counts and shares are approximate.", "A shell's centre is the mean energy of the middle 80% of its filled states, over all its element's atoms, and its marks are the means around their 10% and 90% points. Its count includes its share of the bonds, so a formally empty shell has one too.", "What a shell has below the lowest energy that is counted, as in the 2s bands of N, O and F, is left out, so its count can be short.", "Energies are from the valence-band top, and states are counted down to −12 eV. A shell may have gaps between its marks, so its centre is a mean and needn't be a level. Weight in a distant band can pull a mark far out, and the centre too.", "The U lowers the filled states of the shell that it acts on and raises the empty ones, so these figures depend on its size.", "The shares of the highest filled and the lowest empty state are means over any states that are degenerate with them. Those within 0.3 eV can differ, since a flatter band nearby can outweigh that state.", "The rest of the states lies in shells that aren't named, such as most elements' outer s, or in no orbital, as between the atoms. Most metals' empty p shells aren't projected on, so their neighbours' counts and shares take in part of that weight.", "The empty d shell of Sr is projected on for the shares, and not for the counts.", "The d shell of Sr is wide enough to take in part of the neighbours' states, so its weight in the filled states can be too high.", "The remaining notes are on the crystal's structure and ground state.", "In our tests on oxides of divalent Mn or Ni, the gap in r²SCAN with a U was mostly too narrow, by up to 1.8 eV.", "r²SCAN+U can choose the wrong magnetic order, or give one to a crystal that really has none."], "structure": {"cell": {"a": 8.283, "c": 22.64}, "sites": [["Sr", "3a", 0, 0, 0], ["Sr", "3a", 0, 0, 0.4995], ["Ni", "3a", 0, 0, 0.1444], ["Ni", "3a", 0, 0, 0.6487], ["Ti", "3a", 0, 0, 0.346], ["Ti", "3a", 0, 0, 0.8505], ["P", "9b", 0.0065, 0.2933, 0.2475], ["P", "9b", 0.051, 0.6678, 0.4122], ["O", "9b", 0.0163, 0.8212, 0.0852], ["O", "9b", 0.0313, 0.2194, 0.1896], ["O", "9b", 0.0752, 0.8563, 0.694], ["O", "9b", 0.0773, 0.8641, 0.4014], ["O", "9b", 0.1541, 0.6871, 0.4708], ["O", "9b", 0.1626, 0.4731, 0.5753], ["O", "9b", 0.1805, 0.4503, 0.966], ["O", "9b", 0.202, 0.4619, 0.2598]], "relaxed_in": "r²SCAN+U (U = 2.4 eV on Ni and 1.4 eV on Ti)", "starting_structure": "a guess, made by putting other elements into a known structure and scaling its cell"}, "values": {"filled_shells": {"Ni 3d": {"electrons_per_atom": 8.1, "centre_eV": -2.72, "lower_mark_eV": -5.6, "upper_mark_eV": -0.5}, "Ti 3d": {"electrons_per_atom": 1.9, "centre_eV": -4.32, "lower_mark_eV": -7.6, "upper_mark_eV": -1.5}, "P 3p": {"electrons_per_atom": 1.0, "centre_eV": -5.29, "lower_mark_eV": -6.6, "upper_mark_eV": -2.5}, "O 2p": {"electrons_per_atom": 5.0, "centre_eV": -3.11, "lower_mark_eV": -6.7, "upper_mark_eV": -0.7}}, "shares_within_0.3_eV_of_the_valence_band_top_percent": {"O 2p": 67, "Ni 3d": 29, "P 3p": 1, "the rest": 2}, "shares_within_0.3_eV_of_the_conduction_band_bottom_percent": {"O 2p": 70, "Ni 3d": 25, "the rest": 3}, "shares_of_the_highest_filled_state_percent": {"O 2p": 74, "Ni 3d": 22, "P 3p": 1, "the rest": 3}, "shares_of_the_lowest_empty_state_percent": {"O 2p": 70, "Ni 3d": 25, "P 3p": 1, "the rest": 4}, "other_spins_edge_below_the_valence_band_top_eV": 0.21, "other_spins_edge_above_the_conduction_band_bottom_eV": 2.26, "top_and_bottom_have_opposite_spins": false}, "ground_state": {"method": "r²SCAN+U", "program": "our DFT code", "energy_above_hull_meV_per_atom": 66, "magnetic_order": "ferromagnetic"}, "notes_on_the_results": {"notes": ["The remaining notes are on the crystal's structure and ground state.", "The crystal's relaxation began in space group R3c with 36 atoms in the primitive cell, and didn't keep that symmetry."]}, "run_times": {"this_property": ["Our DFT code, r²SCAN+U single point with density of states, 2 runs (72 atoms, 48 k-points, 256-point k-mesh for the density of states, spin-polarised): 45 to 46 min each on 16 vCPUs (AMD EPYC).", "Of these, the runs added for the analysis of the shells (methods run: r²SCAN+U) used 12 vCPU-hours.", "Of these, the runs added for the analysis of the band edges (methods run: r²SCAN+U) used 12 vCPU-hours.", "A calculation may also rest on runs that weren't added for it."]}}